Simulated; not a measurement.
{"series": "Crystals of M(iPr-guan)3 (iPr-guan is CC(C)N=C(N(C)C)[N-]C(C)C)", "what_changes": "the metal M, or the crystal's form", "about": "These values are gathered from the members' own records, and the series may have further members that aren't given here. A pair of members is compared in the methods that have both. The methods disagree on it if two put it in opposite orders, each by more than any stated margin, and it's otherwise too close to tell if one is within that margin. Signs are counted likewise. A percentage is null where the mean size is within the margin. Agreement between methods doesn't show that they're right.", "quantities": [{"quantity": "the static energy of sublimation, in kJ/mol", "methods_and_checks": ["Plane-wave PAW DFT in VASP 6.6.1, at 520 eV, without spin–orbit coupling. rev-vdW-DF2 relaxed the crystal, with its cell and in its starting symmetry unless a mode at Γ proved clearly unstable, and the free molecule. r²SCAN-D4, r²SCAN+rVV10 and, in all but the dearest crystals, PBE0-D4 are single points on those structures. The compound is taken to stay this crystal and to evaporate whole: melting, other crystal forms, the loss of a ligand and decomposition weren't calculated, so a value doesn't show that it can be sublimed. In a check against measurements, rev-vdW-DF2 met our marks for enthalpies and temperatures, but missed our mark for changes between like compounds. They're mostly halides, carbonyls, cyclopentadienyls and β-diketonates, with no amide or alkoxide. Some vibrations, single points and gases' shapes were redone after its first scores. On 69 measured crystals the enthalpy's mean error was 13% in rev-vdW-DF2, 13% in r²SCAN-D4, 19% in r²SCAN+rVV10 and 11% in PBE0-D4, with biases of +8%, +3%, +17% and +3%. Part of that is the measurements', as two of one compound differ by 13% on average, in the 39 that have several. In rev-vdW-DF2 the change between 92 like pairs was off by 14 kJ/mol (81% of its mean size), with the right sign in 40 of the 53 changes of 10 kJ/mol or more. On 29, the kelvins at which a measured pressure is reached were off by 8%, 12%, 8% and 12%, in that order of methods, and the pressures by a mean 1.0, 1.6, 1.0 and 1.7 powers of ten. For the 16 metal-organics, hypothetical packings included, log10 of the calculated pressure over the measured one averaged +1.2, +1.9, +0.1 and +2.4, and 9 M(acac)3's entropies of sublimation were 12 to 20% too high, which r²SCAN+rVV10's high enthalpies offset. Hypothetical packings were off by 24% in 25 enthalpies and 15% in 6 temperatures, in rev-vdW-DF2. The worst temperature, ZrBr4's, was off by -44%."], "members": [{"member": "Al(iPr-guan)3 in P-1, hypothetical, packed as its analogue in COD 7016836", "rev-vdW-DF2": 150.5, "r²SCAN-D4": 130.4, "r²SCAN+rVV10": 157.0, "PBE0-D4": 120.1}, {"member": "Sc(iPr-guan)3 in P-1, COD 7020314", "rev-vdW-DF2": 150.5, "r²SCAN-D4": 132.7, "r²SCAN+rVV10": 158.8, "PBE0-D4": 120.5}, {"member": "Ga(iPr-guan)3 in P-1, hypothetical, packed as its analogue in COD 7016836", "rev-vdW-DF2": 150.8, "r²SCAN-D4": 132.2, "r²SCAN+rVV10": 158.1, "PBE0-D4": 121.2}, {"member": "Y(iPr-guan)3 in P-1, COD 4306610", "rev-vdW-DF2": 150.9, "r²SCAN-D4": 132.1, "r²SCAN+rVV10": 159.4, "PBE0-D4": 119.3}, {"member": "In(iPr-guan)3 in P-1, COD 7016836", "rev-vdW-DF2": 151.6, "r²SCAN-D4": 133.3, "r²SCAN+rVV10": 160.5, "PBE0-D4": 120.0}, {"member": "La(iPr-guan)3 in C2/c, hypothetical, packed as its analogue in COD 7048298", "rev-vdW-DF2": 154.5, "r²SCAN-D4": 136.1, "r²SCAN+rVV10": 162.7, "PBE0-D4": 124.4}, {"member": "Nd(iPr-guan)3 in C2/c, COD 7048298", "rev-vdW-DF2": 152.6, "r²SCAN-D4": 133.1, "r²SCAN+rVV10": 160.8, "PBE0-D4": 120.8}, {"member": "Gd(iPr-guan)3 in P-1, COD 4306611", "rev-vdW-DF2": 151.1, "r²SCAN-D4": 132.4, "r²SCAN+rVV10": 159.4, "PBE0-D4": 120.2}, {"member": "Dy(iPr-guan)3 in P-1, COD 4306612", "rev-vdW-DF2": 151.0, "r²SCAN-D4": 132.3, "r²SCAN+rVV10": 159.4, "PBE0-D4": 119.8}, {"member": "Er(iPr-guan)3 in P-1, COD 7020315", "rev-vdW-DF2": 150.8, "r²SCAN-D4": 131.6, "r²SCAN+rVV10": 159.3, "PBE0-D4": 118.9}, {"member": "Lu(iPr-guan)3 in P-1, hypothetical, packed as its analogue in COD 7020315", "rev-vdW-DF2": 150.6, "r²SCAN-D4": 131.5, "r²SCAN+rVV10": 159.3, "PBE0-D4": 118.5}], "agreement": {"margin": 2.0, "all methods": {"on_each_member's_sign": {"agree": 11, "disagree": 0}, "on_each_pair's_order": {"agree": 9, "disagree": 0, "too_close_to_tell": 46}}, "r²SCAN-D4 against rev-vdW-DF2": {"on_each_member's_sign": {"agree": 11, "disagree": 0}, "on_each_pair's_order": {"agree": 10, "disagree": 0, "too_close_to_tell": 45}, "mean_difference": -18.8, "mean_absolute_difference_as_percent_of_the_mean_size": 12.4, "mean_absolute_difference_in_changes_between_members_as_percent_of_their_mean_size": null}, "r²SCAN+rVV10 against rev-vdW-DF2": {"on_each_member's_sign": {"agree": 11, "disagree": 0}, "on_each_pair's_order": {"agree": 10, "disagree": 0, "too_close_to_tell": 45}, "mean_difference": 8.16, "mean_absolute_difference_as_percent_of_the_mean_size": 5.4, "mean_absolute_difference_in_changes_between_members_as_percent_of_their_mean_size": null}, "PBE0-D4 against rev-vdW-DF2": {"on_each_member's_sign": {"agree": 11, "disagree": 0}, "on_each_pair's_order": {"agree": 9, "disagree": 0, "too_close_to_tell": 46}, "mean_difference": -31.0, "mean_absolute_difference_as_percent_of_the_mean_size": 20.5, "mean_absolute_difference_in_changes_between_members_as_percent_of_their_mean_size": null}}}, {"quantity": "the temperature at which the crystal's vapour pressure is 133 Pa, in K", "methods_and_checks": ["Plane-wave PAW DFT in VASP 6.6.1, at 520 eV, without spin–orbit coupling. rev-vdW-DF2 relaxed the crystal, with its cell and in its starting symmetry unless a mode at Γ proved clearly unstable, and the free molecule. r²SCAN-D4, r²SCAN+rVV10 and, in all but the dearest crystals, PBE0-D4 are single points on those structures. The compound is taken to stay this crystal and to evaporate whole: melting, other crystal forms, the loss of a ligand and decomposition weren't calculated, so a value doesn't show that it can be sublimed. Every method shares rev-vdW-DF2's harmonic vibrations. The crystal has no thermal expansion or disorder, which overstates the entropy of sublimation and the pressure. The gas is ideal, with one conformer and any mirror image. Above its melting point the real pressure is the liquid's, which is lower. In a check against measurements, rev-vdW-DF2 met our marks for enthalpies and temperatures, but missed our mark for changes between like compounds. They're mostly halides, carbonyls, cyclopentadienyls and β-diketonates, with no amide or alkoxide. Some vibrations, single points and gases' shapes were redone after its first scores. On 69 measured crystals the enthalpy's mean error was 13% in rev-vdW-DF2, 13% in r²SCAN-D4, 19% in r²SCAN+rVV10 and 11% in PBE0-D4, with biases of +8%, +3%, +17% and +3%. Part of that is the measurements', as two of one compound differ by 13% on average, in the 39 that have several. In rev-vdW-DF2 the change between 92 like pairs was off by 14 kJ/mol (81% of its mean size), with the right sign in 40 of the 53 changes of 10 kJ/mol or more. On 29, the kelvins at which a measured pressure is reached were off by 8%, 12%, 8% and 12%, in that order of methods, and the pressures by a mean 1.0, 1.6, 1.0 and 1.7 powers of ten. For the 16 metal-organics, hypothetical packings included, log10 of the calculated pressure over the measured one averaged +1.2, +1.9, +0.1 and +2.4, and 9 M(acac)3's entropies of sublimation were 12 to 20% too high, which r²SCAN+rVV10's high enthalpies offset. Hypothetical packings were off by 24% in 25 enthalpies and 15% in 6 temperatures, in rev-vdW-DF2. The worst temperature, ZrBr4's, was off by -44%."], "members": [{"member": "Al(iPr-guan)3 in P-1, hypothetical, packed as its analogue in COD 7016836", "rev-vdW-DF2": 512.0, "r²SCAN-D4": 440.0, "r²SCAN+rVV10": 535.0, "PBE0-D4": 404.0}, {"member": "Sc(iPr-guan)3 in P-1, COD 7020314", "rev-vdW-DF2": 494.0, "r²SCAN-D4": 433.0, "r²SCAN+rVV10": 523.0, "PBE0-D4": 392.0}, {"member": "Ga(iPr-guan)3 in P-1, hypothetical, packed as its analogue in COD 7016836", "rev-vdW-DF2": 502.0, "r²SCAN-D4": 437.0, "r²SCAN+rVV10": 527.0, "PBE0-D4": 399.0}, {"member": "Y(iPr-guan)3 in P-1, COD 4306610", "rev-vdW-DF2": 470.0, "r²SCAN-D4": 409.0, "r²SCAN+rVV10": 497.0, "PBE0-D4": 368.0}, {"member": "In(iPr-guan)3 in P-1, COD 7016836", "rev-vdW-DF2": 480.0, "r²SCAN-D4": 419.0, "r²SCAN+rVV10": 509.0, "PBE0-D4": 376.0}, {"member": "Gd(iPr-guan)3 in P-1, COD 4306611", "rev-vdW-DF2": 467.0, "r²SCAN-D4": 408.0, "r²SCAN+rVV10": 494.0, "PBE0-D4": 369.0}, {"member": "Dy(iPr-guan)3 in P-1, COD 4306612", "rev-vdW-DF2": 471.0, "r²SCAN-D4": 410.0, "r²SCAN+rVV10": 498.0, "PBE0-D4": 370.0}, {"member": "Er(iPr-guan)3 in P-1, COD 7020315", "rev-vdW-DF2": 475.0, "r²SCAN-D4": 413.0, "r²SCAN+rVV10": 503.0, "PBE0-D4": 371.0}, {"member": "Lu(iPr-guan)3 in P-1, hypothetical, packed as its analogue in COD 7020315", "rev-vdW-DF2": 478.0, "r²SCAN-D4": 415.0, "r²SCAN+rVV10": 507.0, "PBE0-D4": 373.0}], "agreement": {"margin": 5.0, "all methods": {"on_each_member's_sign": {"agree": 9, "disagree": 0}, "on_each_pair's_order": {"agree": 22, "disagree": 0, "too_close_to_tell": 14}}, "r²SCAN-D4 against rev-vdW-DF2": {"on_each_member's_sign": {"agree": 9, "disagree": 0}, "on_each_pair's_order": {"agree": 24, "disagree": 0, "too_close_to_tell": 12}, "mean_difference": -62.8, "mean_absolute_difference_as_percent_of_the_mean_size": 13.0, "mean_absolute_difference_in_changes_between_members_as_percent_of_their_mean_size": 21.1}, "r²SCAN+rVV10 against rev-vdW-DF2": {"on_each_member's_sign": {"agree": 9, "disagree": 0}, "on_each_pair's_order": {"agree": 27, "disagree": 0, "too_close_to_tell": 9}, "mean_difference": 27.1, "mean_absolute_difference_as_percent_of_the_mean_size": 5.6, "mean_absolute_difference_in_changes_between_members_as_percent_of_their_mean_size": 12.5}, "PBE0-D4 against rev-vdW-DF2": {"on_each_member's_sign": {"agree": 9, "disagree": 0}, "on_each_pair's_order": {"agree": 23, "disagree": 0, "too_close_to_tell": 13}, "mean_difference": -103.0, "mean_absolute_difference_as_percent_of_the_mean_size": 21.3, "mean_absolute_difference_in_changes_between_members_as_percent_of_their_mean_size": 17.7}}}]}